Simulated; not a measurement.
{"material": "amorphous SiO₂/largely crystalline HfO₂ with an oxide layer of 75% Mo and 25% Ge", "family": "dipole layers between amorphous silica and largely crystalline hafnia", "design": {"dopant": "Ge", "codopant": "Mo", "share": 75}, "added_cations_1e14_per_cm2": {"Ge": 1.81, "Mo": 5.44}, "method": "Learned potentials made this structure. NEP89 quenched the two films, and PET-MAD relaxed them, and then, with every mass set to 25 u, melted the middle of the stack at 5000 K, held it at 3200 K for 4.5 ps, cooled it to 1400 K in 9 ps and then to 100 K, and relaxed it. r²SCAN at 500 eV (PAW, Γ point, dipole correction) then relaxed it for up to 12 steps, towards 0.12 eV/Å. Atoms tagged 0 stayed where the potentials put them, and those tagged 2 moved as one body. The undoped stacks' and crystalline oxides' values were calculated beforehand in the DFT code, with the same PAW files. A threshold shift is the vacuum step of a blank, which is the same stack with a layer of HfO₂, less this stack's.", "check_against_measurements": "This method missed its check: for six elements, differences between mean shifts were 0.32 V off, where 0.25 was allowed and predicting no change gives 0.44. That supports a large change's direction, and not its size. The other quantities are unchecked. No measured shift was compared for Ge. No measured shift was compared for Mo.", "limits": "There is no silicon channel, gate metal or fixed charge, and the layer was put at the interface by hand. The potentials have no explicit long-range electrostatics. PET-MAD's energies favour large dipoles more than r²SCAN's do, so it probably exaggerates differences between layers. The slab's free faces can set its gap. The melt's height is fixed by an assumed volume for each oxide, which the added thickness mostly repeats.", "note": "This is one small glass. Its step scatters from glass to glass by 0.6 to 1.2 V, depending on the layer, so only the mean of many is a prediction. A state's shares are as the DFT code divides it among the atoms, and another division would give other shares.", "zero_of_the_shifts": "The blank only adds HfO₂ to HfO₂, which should shift nothing, yet its vacuum step lies 0.26 ± 0.05 V from that of the stack with no layer, for an unknown cause. So the zero of these shifts is unsure by about that much, and those from the blank were mostly more negative than the measured ones. This layer's mean shift is negative from the blank and positive from the stack with no layer, so the calculation doesn't show which way it moves a threshold.", "threshold_shift_of_all_cells_V": {"mean": -0.179, "standard_error": 0.084, "cells": 123, "mean_from_the_stack_with_no_layer": 0.086}, "r2SCAN": {"vacuum_step_hafnia_less_silica_eV": -1.595, "slab_gap_eV": 2.707, "highest_filled_state_shares": {"Si": 0.02, "O": 0.96, "Hf": 0.01, "Mo": 0.01, "Ge": 0.0}, "lowest_empty_state_shares": {"Si": 0.0, "O": 0.37, "Hf": 0.07, "Mo": 0.56, "Ge": 0.0}, "threshold_shift_V": 0.974, "largest_force_left_eV_per_angstrom": 0.106, "dopants": {"Ge": {"effective_coordination_number": 4.39, "oxygen_bond_angstrom": 1.782, "share_of_its_oxygens_on_Si": 0.33, "share_of_its_oxygens_on_Hf": 0.33}, "Mo": {"effective_coordination_number": 3.93, "oxygen_bond_angstrom": 1.786, "share_of_its_oxygens_on_Si": 0.08, "share_of_its_oxygens_on_Hf": 0.56}}, "Si_O_Si_bridges": 43, "oxygens_on_one_Si": 10, "O_O_bonds": 0}, "structure_from_the_learned_potentials": {"cell_angstrom": [10.5, 10.5, 31.0], "elements": "Si O O Si Si O O O O Si O O O Si O Si O Si O O O O Si O Si Si Si Si O O Si O O O Si Si Si Si O O O O Si O O O Si O O O O O O O O Si O O O O O O O O O Si O Si O Si O Si O O O Hf O O Hf O Hf Hf Hf O O Hf Hf O Hf O O O Hf O Hf O O O O O Hf Hf O O Hf O Hf O O O O O O Hf Hf O O Hf O O O O O Hf O Hf O O O Hf O Hf O O O Hf Hf O O Hf O O O O Mo O O O O O O Mo O Ge O O Mo Mo O O O O O O Mo O O Mo O Ge O O O O", "tags": "011110101110101011011100011100110011010010000101001111111101111000100001212211212121211222211211112122212211112111122122121122222212211212112121111111111111111111111111111111", "positions_angstrom": [[6.169, 8.598, 8.796], [0.098, 1.448, 12.263], [9.887, 3.022, 10.231], [8.38, 9.6, 10.322], [5.996, 0.966, 14.729], [3.147, 6.063, 7.037], [2.228, 6.156, 12.071], [7.966, 6.501, 6.294], [5.425, 8.063, 10.134], [6.805, 9.377, 13.003], [6.521, 3.967, 11.789], [3.481, 0.656, 8.457], [5.296, 4.847, 13.938], [1.668, 5.991, 7.727], [6.252, 7.888, 12.686], [1.436, 3.488, 6.428], [1.521, 9.77, 13.085], [0.686, 0.584, 13.493], [7.749, 8.847, 8.988], [5.227, 1.271, 21.241], [5.115, 1.305, 10.45], [1.764, 8.538, 10.859], [9.06, 3.06, 6.774], [9.16, 4.525, 7.418], [2.323, 1.757, 8.644], [10.371, 2.98, 11.79], [5.109, 4.532, 12.368], [1.545, 6.924, 10.777], [2.502, 4.258, 5.415], [5.231, 5.897, 5.637], [9.247, 6.881, 10.221], [3.296, 4.636, 17.1], [0.892, 1.212, 9.166], [1.892, 6.64, 9.207], [5.05, 7.584, 11.642], [8.52, 0.065, 15.023], [6.396, 6.218, 6.781], [2.584, 9.533, 11.881], [6.425, 4.864, 7.718], [9.197, 1.808, 7.807], [1.248, 3.747, 12.1], [5.918, 7.503, 7.637], [6.14, 3.351, 7.141], [2.119, 2.193, 7.092], [5.834, 2.175, 8.211], [2.909, 2.691, 9.842], [3.899, 4.96, 6.064], [3.873, 8.592, 12.168], [10.445, 3.09, 5.833], [4.702, 3.563, 6.392], [9.162, 3.695, 12.568], [2.955, 0.618, 11.543], [0.068, 6.252, 10.899], [1.686, 1.497, 14.43], [4.804, 5.972, 11.623], [3.765, 1.986, 11.065], [4.096, 3.277, 12.005], [9.037, 0.509, 9.968], [7.493, 2.953, 6.259], [2.766, 4.433, 14.218], [8.028, 6.006, 10.828], [9.382, 8.41, 10.748], [10.02, 0.219, 14.507], [9.209, 6.753, 8.625], [0.376, 6.528, 6.806], [5.028, 0.92, 8.875], [7.412, 9.905, 11.583], [9.854, 1.72, 9.289], [5.696, 10.062, 8.375], [9.309, 6.097, 7.176], [1.32, 4.409, 7.788], [1.774, 4.931, 13.073], [7.277, 10.212, 23.767], [8.83, 6.602, 21.598], [2.024, 2.476, 25.533], [5.528, 3.847, 24.058], [8.988, 1.428, 21.511], [0.452, 5.382, 13.973], [3.779, 6.431, 25.16], [2.745, 10.466, 19.597], [2.027, 3.846, 24.06], [4.339, 3.859, 15.354], [9.027, 9.098, 24.06], [0.145, 9.581, 20.325], [5.53, 5.286, 25.584], [7.237, 0.254, 21.614], [9.233, 2.95, 20.142], [7.276, 7.686, 23.576], [0.279, 6.433, 25.16], [0.274, 7.685, 23.576], [9.027, 7.727, 25.534], [5.653, 9.396, 21.945], [3.826, 10.218, 21.346], [5.529, 0.036, 25.583], [1.702, 8.287, 20.203], [8.528, 10.432, 16.624], [7.554, 4.271, 19.777], [8.75, 9.346, 22.007], [2.024, 7.726, 25.536], [0.098, 7.046, 19.974], [2.026, 9.097, 24.062], [7.279, 6.432, 25.16], [3.772, 7.685, 23.577], [1.199, 3.02, 17.818], [0.278, 1.183, 25.158], [0.277, 10.21, 23.77], [0.496, 0.551, 21.654], [5.352, 4.124, 22.007], [2.427, 1.328, 21.742], [0.384, 1.643, 19.919], [0.274, 2.434, 23.574], [2.841, 5.441, 19.731], [0.886, 5.761, 17.567], [0.113, 5.612, 21.455], [8.949, 8.301, 20.253], [9.027, 0.036, 25.584], [3.771, 2.434, 23.574], [7.18, 5.465, 21.363], [0.279, 4.962, 23.771], [2.028, 0.035, 25.584], [2.366, 4.159, 21.964], [5.525, 2.477, 25.529], [9.381, 6.627, 16.079], [3.551, 5.884, 21.707], [2.03, 5.284, 25.585], [3.778, 1.183, 25.158], [9.025, 2.477, 25.53], [3.778, 4.961, 23.77], [5.525, 7.727, 25.532], [9.028, 3.848, 24.058], [9.009, 4.112, 21.91], [7.278, 1.184, 25.157], [3.777, 10.21, 23.77], [5.926, 0.32, 16.208], [1.81, 8.135, 18.199], [5.527, 9.098, 24.059], [3.854, 2.803, 21.263], [7.273, 2.437, 23.573], [5.967, 3.88, 16.922], [7.033, 0.216, 17.876], [9.029, 5.286, 25.584], [9.946, 7.88, 13.523], [7.278, 4.963, 23.768], [3.814, 8.217, 20.367], [2.019, 4.547, 18.299], [7.682, 10.03, 19.811], [1.409, 0.486, 17.431], [2.007, 9.403, 21.996], [5.411, 6.485, 21.162], [7.974, 2.113, 18.644], [5.661, 10.411, 13.514], [0.318, 7.655, 17.302], [7.865, 9.271, 14.239], [7.949, 4.845, 12.121], [1.829, 6.792, 21.73], [3.52, 2.101, 16.519], [6.265, 3.225, 18.54], [9.55, 6.474, 14.329], [0.695, 8.477, 15.882], [0.18, 4.349, 19.94], [7.234, 7.167, 19.77], [9.437, 8.407, 18.139], [5.748, 9.113, 18.484], [5.034, 3.849, 19.59], [5.434, 7.639, 19.417], [4.972, 6.533, 18.26], [3.34, 9.948, 15.604], [2.469, 0.832, 15.978], [8.007, 5.793, 13.629], [1.837, 1.433, 18.916], [5.053, 2.234, 14.521], [2.912, 2.74, 19.447], [7.602, 1.334, 14.545], [5.569, 1.596, 18.467]]}, "structure_after_r2SCAN": {"cell_angstrom": [10.5, 10.5, 31.0], "elements": "Si O O Si Si O O O O Si O O O Si O Si O Si O O O O Si O Si Si Si Si O O Si O O O Si Si Si Si O O O O Si O O O Si O O O O O O O O Si O O O O O O O O O Si O Si O Si O Si O O O Hf O O Hf O Hf Hf Hf O O Hf Hf O Hf O O O Hf O Hf O O O O O Hf Hf O O Hf O Hf O O O O O O Hf Hf O O Hf O O O O O Hf O Hf O O O Hf O Hf O O O Hf Hf O O Hf O O O O Mo O O O O O O Mo O Ge O O Mo Mo O O O O O O Mo O O Mo O Ge O O O O", "tags": "011110101110101011011100011100110011010010000101001111111101111000100001212211212121211222211211112122212211112111122122121122222212211212112121111111111111111111111111111111", "positions_angstrom": [[6.169, 8.598, 8.796], [0.069, 1.53, 12.185], [9.868, 3.063, 10.176], [8.355, 9.624, 10.323], [5.916, 1.189, 14.635], [3.147, 6.063, 7.037], [2.182, 6.256, 12.084], [7.966, 6.501, 6.294], [5.423, 8.12, 10.145], [6.726, 9.512, 13.0], [6.451, 4.044, 11.781], [3.481, 0.656, 8.457], [5.194, 5.022, 13.877], [1.668, 5.991, 7.727], [6.166, 8.011, 12.727], [1.436, 3.488, 6.428], [1.444, 9.846, 13.045], [0.626, 0.68, 13.434], [7.749, 8.847, 8.988], [4.963, 1.748, 21.192], [5.086, 1.334, 10.448], [1.716, 8.598, 10.818], [9.06, 3.06, 6.774], [9.16, 4.525, 7.418], [2.323, 1.757, 8.644], [10.32, 3.065, 11.741], [5.032, 4.628, 12.322], [1.514, 6.976, 10.758], [2.502, 4.258, 5.415], [5.231, 5.897, 5.637], [9.22, 6.921, 10.216], [3.178, 4.964, 17.06], [0.892, 1.212, 9.166], [1.892, 6.64, 9.207], [5.003, 7.67, 11.646], [8.435, 0.295, 14.973], [6.396, 6.218, 6.781], [2.518, 9.607, 11.845], [6.425, 4.864, 7.718], [9.197, 1.808, 7.807], [1.168, 3.863, 12.08], [5.918, 7.503, 7.637], [6.14, 3.351, 7.141], [2.119, 2.193, 7.092], [5.834, 2.175, 8.211], [2.905, 2.732, 9.804], [3.899, 4.96, 6.064], [3.812, 8.678, 12.137], [10.445, 3.09, 5.833], [4.702, 3.563, 6.392], [9.093, 3.747, 12.519], [2.902, 0.691, 11.524], [0.042, 6.294, 10.888], [1.63, 1.626, 14.335], [4.745, 6.065, 11.572], [3.742, 2.044, 11.047], [4.037, 3.359, 11.966], [9.025, 0.525, 9.97], [7.493, 2.953, 6.259], [2.661, 4.54, 14.209], [7.983, 6.083, 10.837], [9.361, 8.446, 10.755], [9.934, 0.39, 14.438], [9.209, 6.753, 8.625], [0.376, 6.528, 6.806], [5.028, 0.92, 8.875], [7.374, 9.956, 11.569], [9.854, 1.72, 9.289], [5.696, 10.062, 8.375], [9.309, 6.097, 7.176], [1.32, 4.409, 7.788], [1.675, 5.042, 13.068], [7.032, 10.711, 23.714], [8.633, 7.041, 21.565], [1.779, 2.976, 25.48], [5.283, 4.347, 24.004], [8.754, 1.873, 21.463], [0.358, 5.517, 13.962], [3.534, 6.931, 25.107], [2.48, 10.924, 19.553], [1.782, 4.346, 24.007], [4.263, 4.076, 15.321], [8.782, 9.598, 24.007], [-0.098, 9.997, 20.266], [5.285, 5.786, 25.531], [7.014, 0.688, 21.547], [9.015, 3.387, 20.098], [7.031, 8.185, 23.523], [0.034, 6.932, 25.107], [0.03, 8.184, 23.523], [8.782, 8.227, 25.48], [5.413, 9.87, 21.886], [3.581, 10.69, 21.291], [5.284, 0.536, 25.53], [1.476, 8.731, 20.145], [8.433, 10.789, 16.582], [7.33, 4.676, 19.73], [8.512, 9.796, 21.957], [1.779, 8.226, 25.482], [-0.106, 7.454, 19.917], [1.782, 9.596, 24.008], [7.034, 6.932, 25.106], [3.527, 8.184, 23.524], [1.031, 3.402, 17.723], [0.032, 1.683, 25.105], [0.032, 10.71, 23.717], [0.265, 0.986, 21.577], [5.073, 4.63, 21.943], [2.186, 1.794, 21.701], [0.14, 2.053, 19.84], [0.028, 2.934, 23.521], [2.698, 5.827, 19.703], [0.801, 6.15, 17.542], [-0.068, 6.019, 21.383], [8.727, 8.702, 20.213], [8.782, 0.536, 25.53], [3.526, 2.934, 23.521], [6.971, 5.93, 21.292], [0.034, 5.462, 23.717], [1.783, 0.535, 25.531], [2.099, 4.636, 21.927], [5.28, 2.977, 25.476], [9.255, 6.801, 16.085], [3.348, 6.352, 21.66], [1.785, 5.784, 25.532], [3.533, 1.683, 25.105], [8.78, 2.977, 25.476], [3.533, 5.461, 23.717], [5.28, 8.227, 25.478], [8.783, 4.348, 24.005], [8.785, 4.571, 21.855], [7.033, 1.684, 25.103], [3.532, 10.71, 23.717], [5.83, 0.61, 16.14], [1.556, 8.57, 18.151], [5.282, 9.598, 24.006], [3.602, 3.273, 21.211], [7.028, 2.936, 23.52], [5.845, 4.263, 16.848], [6.916, 0.597, 17.806], [8.784, 5.786, 25.53], [9.77, 7.99, 13.512], [7.033, 5.463, 23.715], [3.59, 8.674, 20.303], [1.91, 4.909, 18.254], [7.469, 10.434, 19.767], [1.196, 0.864, 17.343], [1.763, 9.872, 21.94], [5.207, 6.979, 21.148], [7.801, 2.519, 18.596], [5.589, 10.585, 13.458], [0.083, 7.986, 17.282], [7.764, 9.468, 14.259], [7.882, 4.909, 12.116], [1.616, 7.247, 21.672], [3.398, 2.393, 16.456], [6.087, 3.607, 18.478], [9.438, 6.581, 14.339], [0.412, 8.78, 15.839], [-0.02, 4.754, 19.88], [7.023, 7.563, 19.727], [9.171, 8.722, 18.088], [5.569, 9.524, 18.422], [4.829, 4.201, 19.506], [5.216, 8.084, 19.38], [4.753, 6.96, 18.241], [3.211, 10.17, 15.705], [2.355, 1.09, 15.947], [7.926, 5.83, 13.638], [1.579, 1.872, 18.81], [4.967, 2.453, 14.449], [2.657, 3.173, 19.406], [7.521, 1.542, 14.433], [5.425, 1.964, 18.376]]}, "run_times": ["melt and quench of 2 cells with the learned potential PET-MAD, 64 runs (174 atoms): 3,781 to 7,024 s each on 4 vCPUs (AMD EPYC, Intel Xeon).", "r²SCAN relaxation, 128 runs (174 atoms): 132 to 1,080 s each on 16 vCPUs (AMD EPYC, Intel Xeon).", "HSE06 single point, 3 runs (174 atoms): 662 to 1,084 s each on 16 vCPUs (AMD EPYC, Intel Xeon)."]}